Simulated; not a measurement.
{"material": "amorphous La₀.₆B₀.₄O₁.₅ on monolayer WS₂", "family": "amorphous insulators on monolayer channels", "design": {"channel": "WS2", "host": "La", "guest": "B", "share": 0.4, "nitrogen": 0}, "what": "one periodic stack of amorphous La₀.₆B₀.₄O₁.₅ and monolayer WS₂, with two interfaces", "formula": "La28W12B18H8O73S24", "method": "A stack is periodic, with one perfect trigonal prismatic sheet of 12 formula units between the two faces of a film of the insulator. The film was melted and quenched alone by the learned potential PET-MAD, with every mass set to 25 u, and four hydrogens on each face, which extra anions balance (two H₂O in an oxide). Restraints kept it within 21 Å, the anions apart, and each hydrogen on an anion near its face. That potential, with D3's dispersion, laid the sheet on the film and set the stack's height. Then r²SCAN+rVV10 relaxed its atoms for up to about eight steps at Γ, and r²SCAN at one other k-point lined up the sheet and the film's middle by the potentials at their atoms. The insulator's edges are medians over 6 cells of the glass alone, which PET-MAD quenched and r²SCAN relaxed. They are from PBE0 with 1/ε∞ of exact exchange, in one snapshot of PET-MAD's zero-point and 300 K vibrations. The sheet is cut from the 2H crystal, as r²SCAN+rVV10 relaxes that. Its edges are the free sheet's in HSE06, each moved as spin–orbit coupling moves r²SCAN's. The code is our DFT code, but for the crystal, the spin–orbit shifts and the glass's ε∞, which are VASP's.", "check_against_measurements": {"summary": "This method failed its check, against 20 barriers for holes by photoemission on MoS₂ and WS₂ of one or more layers. A change of insulator was 1.31 eV off (root mean square), where 0.5 was allowed and predicting no change gives 1.28. The values were 1.0 eV off, and the worst, one each of TiO₂ and ZnO, 2.5 eV. Three changes of channel on silica were 0.95 eV off, against 0.57. Six conduction edges by internal photoemission were from 0.4 eV too low to 1.4 eV too high. These figures are from before hydrogen was tethered to the anions in the melt. The channel's gap, which the barrier for electrons subtracts, is unchecked, as are the density, the permittivity and the bonds.", "properties": {}}, "caveats": ["The barriers rest on the dipoles of the film's faces, which the potential and the assumed amount of hydrogen set, and the standard errors leave that out. The potential feels no long-range field, and nothing keeps a film unpolarised. So a stack's barriers are for the film's middle, between faces whose own can differ by 2 eV. An insulator that is grown on a sheet may meet it quite differently, and its screening of the sheet's gap isn't included.", "A stack has a gap if r²SCAN gives it over 0.3 eV at its one k-point. The others are averaged in, and the mean is unsound if they are the majority.", "By our own rule, a cell is partly crystallised if its cations' strongest Bragg peak is over half a perfect crystal's. Glassy ones have 0.15 to 0.4 of it, and some lie between.", "The hybrid's gaps of these glasses can miss those of real films by about 2 eV either way. Silica's is 9.9 eV against a measured 8.9 (Afanas'ev and Stesmans, 2000).", "The quick quench leaves defects in some films, such as molecules of water, or silicon with under four anions."], "this_stack": {"electron_barrier_ev": 3.029, "hole_barrier_ev": 1.288, "r2scan_gap_at_one_k_point_ev": 1.988}, "mean_of_all_stacks": {"electron_barrier_ev": 3.421, "hole_barrier_ev": 0.895, "percent_with_a_gap": 100.0}, "partly_crystallised": false, "strongest_bragg_peak_of_the_cations": 0.199, "closest_pair_across_without_hydrogen": {"atoms": "S–O", "angstrom": 3.0}, "hydrogens_on_no_anion": 0, "oxygens_with_two_or_more_hydrogens": 1, "quench_ps": 15.6, "structure_from_learned_potential": {"lattice_angstrom": [[10.97, 0.0, 0.0], [-5.485, 9.5, 0.0], [0.0, 0.0, 25.288]], "sites_fractional": [["W", 0.1875, 0.6685, 0.0496], ["S", 0.855, 0.3359, 0.9878], ["S", 0.8541, 0.3353, 0.1108], ["W", 0.3562, 0.0035, 0.0495], ["S", 0.0221, 0.6692, 0.9876], ["S", 0.0207, 0.6685, 0.1111], ["W", 0.1872, 0.1698, 0.05], ["S", 0.8541, 0.8344, 0.9872], ["S", 0.8551, 0.8356, 0.1111], ["W", 0.3542, 0.5023, 0.0503], ["S", 0.0199, 0.1679, 0.9883], ["S", 0.0196, 0.1682, 0.1115], ["W", 0.5216, 0.8355, 0.0496], ["S", 0.188, 0.5016, 0.9879], ["S", 0.1871, 0.5023, 0.1116], ["W", 0.5211, 0.3354, 0.0492], ["S", 0.1896, 0.0041, 0.9887], ["S", 0.1884, 0.0024, 0.1103], ["W", 0.6882, 0.6686, 0.0496], ["S", 0.3536, 0.3362, 0.9884], ["S", 0.3548, 0.3361, 0.1116], ["W", 0.8534, 0.001, 0.0493], ["S", 0.5209, 0.6675, 0.9882], ["S", 0.5217, 0.6696, 0.1116], ["W", 0.688, 0.1687, 0.0491], ["S", 0.3545, 0.8357, 0.9884], ["S", 0.3547, 0.836, 0.1112], ["W", 0.855, 0.5022, 0.049], ["S", 0.5218, 0.1694, 0.9871], ["S", 0.5224, 0.1697, 0.1111], ["W", 0.0207, 0.8348, 0.0491], ["S", 0.6881, 0.5019, 0.9872], ["S", 0.688, 0.5018, 0.1107], ["W", 0.0208, 0.335, 0.0496], ["S", 0.6869, 0.0015, 0.9874], ["S", 0.6874, 0.0023, 0.111], ["La", 0.7462, 0.0751, 0.3048], ["La", 0.5128, 0.8665, 0.4051], ["O", 0.2356, 0.5594, 0.6168], ["O", 0.9508, 0.0905, 0.4685], ["O", 0.3746, 0.9827, 0.5461], ["B", 0.2589, 0.5748, 0.5632], ["O", 0.3429, 0.2296, 0.5948], ["O", 0.9439, 0.9577, 0.3929], ["La", 0.825, 0.5479, 0.306], ["La", 0.8408, 0.2843, 0.4629], ["La", 0.7503, 0.9555, 0.5351], ["O", 0.8089, 0.8985, 0.2755], ["B", 0.1801, 0.7649, 0.3351], ["La", 0.7665, 0.6159, 0.5027], ["O", 0.3168, 0.5242, 0.2837], ["O", 0.0269, 0.1206, 0.5695], ["La", 0.2347, 0.6911, 0.8079], ["O", 0.5486, 0.0443, 0.3498], ["O", 0.0558, 0.4672, 0.8495], ["B", 0.4215, 0.8825, 0.7117], ["O", 0.6173, 0.272, 0.4351], ["O", 0.4776, 0.9739, 0.6695], ["La", 0.4852, 0.5043, 0.6], ["La", 0.1154, 0.0021, 0.5187], ["O", 0.8201, 0.287, 0.8645], ["La", 0.1227, 0.6636, 0.4545], ["O", 0.6966, 0.1309, 0.77], ["O", 0.9883, 0.8044, 0.4504], ["O", 0.3749, 0.6827, 0.8795], ["O", 0.9955, 0.2774, 0.6257], ["B", 0.9219, 0.4296, 0.8656], ["O", 0.1743, 0.9899, 0.6152], ["La", 0.9411, 0.8719, 0.6592], ["O", 0.549, 0.9635, 0.4934], ["B", 0.4204, 0.9539, 0.5002], ["O", 0.1779, 0.2186, 0.7587], ["La", 0.252, 0.8051, 0.6214], ["O", 0.7726, 0.4121, 0.2206], ["O", 0.2884, 0.8928, 0.8617], ["O", 0.1842, 0.1759, 0.6677], ["O", 0.5629, 0.7587, 0.5868], ["O", 0.7585, 0.9412, 0.6303], ["B", 0.8705, 0.9268, 0.7662], ["O", 0.0583, 0.8956, 0.8851], ["O", 0.0456, 0.1927, 0.3167], ["O", 0.0438, 0.3322, 0.5343], ["O", 0.4773, 0.9159, 0.7625], ["O", 0.1398, 0.9937, 0.7301], ["B", 0.1651, 0.1246, 0.7208], ["O", 0.4134, 0.616, 0.4245], ["B", 0.658, 0.799, 0.6268], ["O", 0.6, 0.564, 0.842], ["O", 0.8752, 0.8253, 0.5512], ["O", 0.7571, 0.3266, 0.6507], ["B", 0.2369, 0.1333, 0.6251], ["O", 0.2568, 0.1636, 0.4557], ["La", 0.9445, 0.2095, 0.8125], ["La", 0.0429, 0.9595, 0.2997], ["La", 0.5667, 0.2121, 0.5893], ["O", 0.6049, 0.787, 0.3298], ["O", 0.4816, 0.1205, 0.7967], ["La", 0.2041, 0.4136, 0.7015], ["B", 0.5271, 0.6282, 0.454], ["O", 0.4267, 0.4577, 0.6835], ["O", 0.7935, 0.0594, 0.4], ["O", 0.7279, 0.1709, 0.225], ["La", 0.2314, 0.071, 0.8264], ["O", 0.3347, 0.533, 0.7812], ["O", 0.0813, 0.6717, 0.2988], ["La", 0.2265, 0.3604, 0.4661], ["O", 0.1243, 0.8783, 0.2223], ["La", 0.3872, 0.1183, 0.3906], ["O", 0.0248, 0.6857, 0.7835], ["B", 0.7925, 0.3027, 0.2411], ["O", 0.1313, 0.2254, 0.8682], ["O", 0.3336, 0.9136, 0.455], ["O", 0.5945, 0.3824, 0.3563], ["O", 0.0727, 0.4373, 0.4244], ["O", 0.9071, 0.7468, 0.3612], ["O", 0.2109, 0.6573, 0.5388], ["O", 0.8714, 0.5201, 0.8755], ["O", 0.6403, 0.7578, 0.4665], ["O", 0.2491, 0.168, 0.3263], ["O", 0.3293, 0.5211, 0.5365], ["O", 0.6775, 0.6447, 0.2846], ["B", 0.5549, 0.0624, 0.7773], ["O", 0.8925, 0.0253, 0.728], ["La", 0.3613, 0.4617, 0.867], ["La", 0.1031, 0.4597, 0.3319], ["O", 0.2426, 0.7081, 0.3669], ["O", 0.9162, 0.5185, 0.5012], ["La", 0.8689, 0.7162, 0.8402], ["O", 0.8915, 0.9598, 0.8182], ["O", 0.2054, 0.8987, 0.3424], ["O", 0.5308, 0.5067, 0.4599], ["O", 0.6523, 0.4463, 0.5674], ["O", 0.7533, 0.2121, 0.5474], ["O", 0.8284, 0.7897, 0.7497], ["La", 0.8976, 0.5203, 0.7224], ["O", 0.8737, 0.347, 0.2872], ["La", 0.7851, 0.1411, 0.6837], ["B", 0.6766, 0.366, 0.3948], ["B", 0.0247, 0.2425, 0.5766], ["O", 0.3028, 0.7521, 0.7065], ["O", 0.0047, 0.6733, 0.6416], ["La", 0.9405, 0.4525, 0.5886], ["La", 0.4817, 0.5256, 0.3456], ["O", 0.2423, 0.357, 0.3681], ["O", 0.6759, 0.7038, 0.6559], ["B", 0.1779, 0.2379, 0.3368], ["B", 0.896, 0.038, 0.4206], ["B", 0.6986, 0.7773, 0.2956], ["O", 0.4027, 0.2716, 0.8634], ["La", 0.5761, 0.5961, 0.7493], ["O", 0.9749, 0.3517, 0.7338], ["O", 0.8216, 0.4418, 0.3896], ["B", 0.9449, 0.8313, 0.4039], ["O", 0.6993, 0.4741, 0.7624], ["La", 0.6265, 0.3404, 0.8424], ["H", 0.1391, 0.8001, 0.2299], ["H", 0.3509, 0.5867, 0.2538], ["H", 0.716, 0.3886, 0.1888], ["H", 0.15, 0.909, 0.1856], ["H", 0.3851, 0.935, 0.8725], ["H", 0.0964, 0.1886, 0.9031], ["H", 0.3832, 0.739, 0.9099], ["H", 0.1212, 0.8644, 0.8982]]}, "structure_after_r2scan": {"lattice_angstrom": [[10.97, 0.0, 0.0], [-5.485, 9.5, 0.0], [0.0, 0.0, 25.288]], "sites_fractional": [["W", 0.2082, 0.6808, 0.0515], ["S", 0.8756, 0.3477, 0.9901], ["S", 0.8746, 0.3482, 0.1141], ["W", 0.3751, 0.0154, 0.0523], ["S", 0.0415, 0.6811, 0.9893], ["S", 0.0415, 0.68, 0.113], ["W", 0.2079, 0.1812, 0.0529], ["S", 0.874, 0.8474, 0.99], ["S", 0.8748, 0.847, 0.1143], ["W", 0.3746, 0.5148, 0.0527], ["S", 0.04, 0.18, 0.9916], ["S", 0.0403, 0.1804, 0.1149], ["W", 0.5416, 0.848, 0.0522], ["S", 0.2073, 0.5127, 0.99], ["S", 0.208, 0.5154, 0.1146], ["W", 0.5411, 0.3479, 0.0519], ["S", 0.2091, 0.0162, 0.9904], ["S", 0.208, 0.014, 0.1145], ["W", 0.7076, 0.6812, 0.0522], ["S", 0.3734, 0.3479, 0.9906], ["S", 0.3754, 0.3482, 0.1146], ["W", 0.8732, 0.013, 0.0527], ["S", 0.5411, 0.6808, 0.9901], ["S", 0.5416, 0.6818, 0.1146], ["W", 0.7085, 0.1812, 0.0521], ["S", 0.3753, 0.8492, 0.9904], ["S", 0.3743, 0.8475, 0.114], ["W", 0.8746, 0.514, 0.0515], ["S", 0.542, 0.1815, 0.9897], ["S", 0.5421, 0.1818, 0.1142], ["W", 0.0415, 0.8478, 0.0517], ["S", 0.7076, 0.5147, 0.9897], ["S", 0.7083, 0.5148, 0.1136], ["W", 0.0412, 0.348, 0.0528], ["S", 0.7081, 0.0144, 0.9899], ["S", 0.7072, 0.0142, 0.1145], ["La", 0.7381, 0.0603, 0.3077], ["La", 0.498, 0.8543, 0.4059], ["O", 0.2301, 0.5585, 0.6169], ["O", 0.9395, 0.0761, 0.471], ["O", 0.3445, 0.971, 0.542], ["B", 0.2601, 0.572, 0.5632], ["O", 0.3595, 0.2201, 0.6073], ["O", 0.9273, 0.9481, 0.3918], ["La", 0.8091, 0.5403, 0.3094], ["La", 0.8278, 0.2768, 0.4624], ["La", 0.7287, 0.9395, 0.5343], ["O", 0.7956, 0.8835, 0.2758], ["B", 0.1746, 0.7608, 0.3295], ["La", 0.7597, 0.6075, 0.4963], ["O", 0.3065, 0.51, 0.281], ["O", 0.1095, 0.1841, 0.5571], ["La", 0.2241, 0.6887, 0.8027], ["O", 0.5416, 0.0327, 0.3498], ["O", 0.0487, 0.4736, 0.8486], ["B", 0.455, 0.9236, 0.7023], ["O", 0.6016, 0.2615, 0.4357], ["O", 0.4908, 0.9986, 0.655], ["La", 0.4887, 0.4915, 0.6004], ["La", 0.1094, 0.9913, 0.5163], ["O", 0.8174, 0.2902, 0.8688], ["La", 0.1155, 0.6509, 0.4529], ["O", 0.7174, 0.2154, 0.7639], ["O", 0.9847, 0.7949, 0.4448], ["O", 0.3647, 0.6859, 0.879], ["O", 0.9956, 0.2657, 0.6192], ["B", 0.9158, 0.4334, 0.8673], ["O", 0.1647, 0.9817, 0.6161], ["La", 0.9451, 0.8508, 0.6667], ["O", 0.5238, 0.9458, 0.4957], ["B", 0.3968, 0.9407, 0.4979], ["O", 0.1785, 0.2184, 0.7608], ["La", 0.2519, 0.8035, 0.6203], ["O", 0.7473, 0.3937, 0.2257], ["O", 0.2897, 0.8961, 0.854], ["O", 0.1741, 0.1643, 0.6699], ["O", 0.5647, 0.7484, 0.5918], ["O", 0.7718, 0.9304, 0.6311], ["B", 0.8673, 0.9416, 0.772], ["O", 0.0599, 0.8872, 0.8884], ["O", 0.0316, 0.1839, 0.3145], ["O", 0.0334, 0.34, 0.5292], ["O", 0.551, 0.9783, 0.7443], ["O", 0.1288, 0.9878, 0.7351], ["B", 0.1597, 0.1202, 0.7237], ["O", 0.3907, 0.6038, 0.4261], ["B", 0.6704, 0.7883, 0.6278], ["O", 0.5972, 0.5719, 0.8429], ["O", 0.87, 0.8219, 0.5437], ["O", 0.7574, 0.3215, 0.6467], ["B", 0.2358, 0.1239, 0.6288], ["O", 0.248, 0.1536, 0.4527], ["La", 0.949, 0.2241, 0.8121], ["La", 0.0361, 0.9577, 0.2938], ["La", 0.5613, 0.1953, 0.5846], ["O", 0.5956, 0.7766, 0.3326], ["O", 0.4813, 0.1192, 0.7965], ["La", 0.2018, 0.4028, 0.6969], ["B", 0.5099, 0.6175, 0.4521], ["O", 0.4291, 0.4599, 0.6842], ["O", 0.7794, 0.0501, 0.4042], ["O", 0.7281, 0.1633, 0.2275], ["La", 0.2243, 0.0775, 0.8307], ["O", 0.3278, 0.5374, 0.7792], ["O", 0.0726, 0.6615, 0.294], ["La", 0.2101, 0.3418, 0.4683], ["O", 0.054, 0.8037, 0.2258], ["La", 0.3764, 0.1082, 0.3864], ["O", 0.0126, 0.677, 0.7782], ["B", 0.7774, 0.2911, 0.2466], ["O", 0.1324, 0.2394, 0.8698], ["O", 0.3188, 0.9055, 0.4507], ["O", 0.5733, 0.3649, 0.3554], ["O", 0.0503, 0.4257, 0.4196], ["O", 0.9195, 0.756, 0.3533], ["O", 0.2172, 0.6563, 0.5368], ["O", 0.865, 0.5236, 0.8775], ["O", 0.6184, 0.746, 0.4682], ["O", 0.2388, 0.1648, 0.3232], ["O", 0.3268, 0.5096, 0.5391], ["O", 0.6613, 0.6301, 0.2865], ["B", 0.5814, 0.1088, 0.769], ["O", 0.884, 0.0437, 0.7365], ["La", 0.3629, 0.4718, 0.8656], ["La", 0.0956, 0.4515, 0.329], ["O", 0.2298, 0.7019, 0.3637], ["O", 0.9132, 0.5157, 0.5024], ["La", 0.8691, 0.7187, 0.8365], ["O", 0.9038, 0.9729, 0.8234], ["O", 0.206, 0.8968, 0.3311], ["O", 0.5255, 0.5015, 0.4491], ["O", 0.6493, 0.4369, 0.5615], ["O", 0.746, 0.1824, 0.5451], ["O", 0.8157, 0.8049, 0.7533], ["La", 0.8722, 0.4887, 0.7229], ["O", 0.8553, 0.3384, 0.2934], ["La", 0.7878, 0.1367, 0.6785], ["B", 0.6545, 0.3649, 0.3984], ["B", 0.0446, 0.2587, 0.5696], ["O", 0.3339, 0.798, 0.7075], ["O", 0.0062, 0.669, 0.6439], ["La", 0.9393, 0.4537, 0.5881], ["La", 0.4633, 0.509, 0.347], ["O", 0.2232, 0.3441, 0.369], ["O", 0.6891, 0.6903, 0.6551], ["B", 0.1634, 0.2293, 0.3357], ["B", 0.8829, 0.0259, 0.4229], ["B", 0.686, 0.7643, 0.2975], ["O", 0.4029, 0.2767, 0.867], ["La", 0.5704, 0.6058, 0.7488], ["O", 0.9873, 0.3561, 0.7308], ["O", 0.7951, 0.4677, 0.3992], ["B", 0.9436, 0.8288, 0.3993], ["O", 0.6922, 0.4856, 0.7634], ["La", 0.6235, 0.3439, 0.8405], ["H", 0.072, 0.7385, 0.2517], ["H", 0.3411, 0.5677, 0.2498], ["H", 0.6871, 0.3627, 0.195], ["H", 0.1067, 0.8174, 0.1939], ["H", 0.392, 0.9555, 0.8523], ["H", 0.0931, 0.2035, 0.9044], ["H", 0.3639, 0.7532, 0.9032], ["H", 0.1277, 0.8572, 0.8957]]}, "definitions": "The barrier for holes is the channel's valence edge less the insulator's, and that for electrons is the insulator's conduction edge less the channel's. By our own rule, the glass's valence edge passes over one filled level for every 20 anions, which in oxides usually puts it 0.2 to 0.7 eV under the highest, and with nitrogen can put it further. Its conduction edge passes over up to as many empty levels that are spread over fewer than ten atoms.", "run_times": ["r²SCAN and HSE06 on the channel in our DFT code, 2 runs (3 to 12 atoms): 22 to 28 s each on 16 vCPUs (AMD EPYC, Intel Xeon).", "melt, quench and vibrations of the glass with PET-MAD, 6 runs (100 atoms): 2,052 to 2,520 s each on 4 vCPUs (AMD EPYC).", "r²SCAN relaxation of the glass in our DFT code, 6 runs (100 atoms): 241 to 827 s each on 16 vCPUs (AMD EPYC).", "levels of the glass in our DFT code, once with HSE06 and twice with dielectric-dependent PBE0, 6 runs (100 atoms): 228 to 467 s each on 16 vCPUs (AMD EPYC).", "melt and quench of the film with PET-MAD, 16 runs (127 atoms): 1,413 to 3,578 s each on 4 vCPUs (AMD EPYC).", "relaxation of the sheet on the film with PET-MAD and D3, 16 runs (163 atoms): 256 to 746 s each on 4 vCPUs (AMD EPYC, Intel Xeon).", "r²SCAN+rVV10 relaxation of the stack in our DFT code, 16 runs (163 atoms): 65 to 200 s each on 16 vCPUs (AMD EPYC)."]}